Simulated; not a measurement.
{"formula": "ZrGeO4", "space_group": "I4_1/a", "property": "point defect", "of": {"defect": "Cr on Zr's site"}, "method": {"name": "r²SCAN supercell at one k-point, searched from several starting structures in PBEsol, corrected for its size, and set against HSE06's band edges", "program": "VASP 6.6.1, with our DFT code for the band edges and the permittivity, and pydefect 0.10.1 for the correction", "known_error": "Twenty-nine levels of Ti to Cu, nearly all in tetrahedral semiconductors, were 0.2 eV from measured ones on average, but both in gaps of over 3.5 eV were 0.8 too high; formation energies were 0.5 eV off for Schottky and Frenkel pairs, nearly all in halides, and a like calculation of neutral oxygen vacancies was 0.8 eV off."}, "notes": ["Charges from +2 to −2 were calculated, in a supercell of 96 atoms whose images lie 9.7 Å apart. There, at one mean-value k-point, away from Γ, VASP relaxed 25 defect structures with PBEsol, and then, with r²SCAN, the best at each charge that the defect held. A relaxation stops, often at its first step in the second functional, once it is predicted to gain under 4 meV more in the first or 8 meV in the second, and that gain is counted. One that runs out of steps may have up to 50 meV left. The size correction (after Kumagai and Oba) uses a static permittivity of 14.5 to 18.4 by axis.", "Only the nearest neighbours are listed, so longer bonds may be left out.", "The remaining notes are on the crystal's structure and ground state.", "The gap in r²SCAN is typically 20 to 30% too narrow, by our tests."], "caution": "Some of these results are doubtful; see the notes after them.", "structure": {"origin_choice": 2, "cell": {"a": 4.872, "c": 10.595}, "sites": [["Zr", "4a", 0, 0.25, 0.125], ["Ge", "4b", 0, 0.25, 0.625], ["O", "16f", 0.172, 0.0166, 0.2935]], "relaxed_in": "r²SCAN", "starting_structure": "a measured one from the Crystallography Open Database"}, "values": {"stable_charges": null, "transition_levels": null, "formation_energy_with_fermi_level_at_valence_band_top_eV": null, "formation_energy_with_fermi_level_in_mid_gap_eV": null}, "ground_state": {"method": "r²SCAN", "program": "our DFT code", "energy_above_hull_meV_per_atom": 0, "magnetic_order": "none"}, "notes_on_the_results": {"notes": ["The band edges are HSE06's, by our DFT code, 5.8 eV apart. Aligned by the mean electrostatic potential, HSE06's valence-band top lies 0.79 eV below r²SCAN's, and its conduction-band bottom 0.38 eV above r²SCAN's, whose gap is 4.60 eV with the supercell's settings. Unless it is said below, a deep level stays put while those edges move, so its depth changes by that edge's shift.", "The defect's levels aren't settled, since at a charge of +2 a run didn't finish or didn't settle.", "The study goes on without counting those runs of the defect, so none of the numbers below is settled. That leaves no calculated state at a charge of +2, though one there may be stable. It may lie far lower, so any formation energy below may be far too high, and any charge beyond those that were calculated is a guess. As the Fermi level rises through the gap, the defect's charge goes from +1 to 0, then −1, then −2. (+1/0) lies 1.02 eV above the valence-band top and 4.76 eV below the conduction-band bottom. (0/−1) lies 1.75 eV above the valence-band top and 4.02 eV below the conduction-band bottom. (−1/−2) lies 4.84 eV above the valence-band top and 0.93 eV below the conduction-band bottom.", "At a charge of +1, with one unpaired electron and 74% of the atoms' spin on one Cr, it has 8 O at 1.97 to 2.20 Å, where Zr had 8 O at 2.14 to 2.28 Å. At a charge of 0, with two unpaired electrons and 90% of the atoms' spin on one Cr, it has 7 O at 1.91 to 2.19 Å, where Zr had 8 O at 2.14 to 2.28 Å (of which 1 O is now 2.62 Å away). At a charge of −1, with three unpaired electrons and 96% of the atoms' spin on one Cr, it has 6 O at 1.98 to 2.19 Å, where Zr had 8 O at 2.14 to 2.28 Å (of which 2 O are now 2.71 Å away), and lies 0.4 Å off the site. At a charge of −2, with four unpaired electrons and 94% of the atoms' spin on one Cr, it has 6 O at 2.06 to 2.26 Å, where Zr had 8 O at 2.14 to 2.28 Å (of which 2 O are now 2.59 Å away).", "Formation energy, not settled: 1.42 eV with the Fermi level in mid-gap (1.54 eV at the valence-band top and −2.40 eV at the conduction-band bottom), under the conditions of growth that favour the defect most, with chemical potentials, counted from the elements at 0 K, of −4.44 eV for Cr and −9.15 eV for Zr, in equilibrium with O₂ gas at 1000 K and 1 bar, solid GeO₂ from the Materials Project and solid Cr₂O₃ from the Materials Project. Where the energy is below zero, the defect would form until it had moved the Fermi level.", "At a charge of 0 the defect can capture an electron from the conduction-band bottom, which frees 4.02 eV. Its luminescence isn't settled, since its levels aren't, so these numbers are only for information. The atoms then move, by 3.0 amu^½ Å in mass-weighted distance, and give 1.18 eV to phonons, so the emission peaks at 2.84 eV. Of that relaxation, 0.29 eV is the correction for the cell's size, mostly for the ions' polarisation beyond it. The motion and its forces are only those within the cell. By the forces that set off that motion, the phonons' mean energy is 60 meV, and so the Huang–Rhys factor is 20. That makes the band 0.63 eV wide at half its height in the cold, and 0.69 eV at 300 K. The two states' parabolas cross 1.7 eV up, which is the classical barrier to capture without light. Any error in HSE06's gap passes into these energies.", "At a charge of +2 and 0 at least one starting structure didn't settle, or rearranged the whole cell, and is left out. Where Cr has a partly filled d or f shell, its levels are less sure, since r²SCAN misplaces such a shell."]}, "run_times": {"this_property": ["Our DFT code, r²SCAN single point (12 atoms, 75 k-points): 4 s on 4 vCPUs (Intel Xeon).", "Our DFT code, HSE06 single point with band energies (12 atoms, 4×4×4 k-mesh, bands at 4 k-points): 38 s on 16 vCPUs (AMD EPYC).", "Our DFT code, r²SCAN single point with band energies (12 atoms, 147 k-points, bands at 4 k-points): 8 s on 4 vCPUs (AMD EPYC).", "Our DFT code, r²SCAN DFPT Γ-point phonons, permittivity and Born charges with their ground state (12 atoms, 75 k-points, further k-points of its own for the field's response): 14 s on 16 vCPUs (AMD EPYC).", "pydefect, finite-size charge corrections, 20 runs: 2 to 4 s each on 4 vCPUs (AMD EPYC), summing to 49 s.", "Its runs, timed or not, include those on the perfect crystal, and any on an element, but not those behind its hull of competing phases."]}}